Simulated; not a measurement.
{"material": "amorphous Y₇₁Si₂₉ oxide", "nominal_atomic_percent": {"O": 62.19, "Si": 10.96, "Y": 26.84}, "how_its_cells_were_made": "The learned potential PET-MAD-S 1.6 cooled 6 melts of about 100 atoms (starting temperature 3700 to 4200 K) at 82 to 92 K/ps, with its pressure corrected to DFT's, to 45% of their starting temperature, and then to 300 K in a few ps. VASP, in r²SCAN+rVV10 without spin, then relaxed each glass's atoms and volume at 0 K. Springs kept the hot anions from pairing. So fast a quench leaves more disorder than a real glass has, and the composition may really crystallise or unmix.", "cell": "Number 1 of 6. One cell's values scatter about the glass's.", "atoms_in_the_cell": {"O": 61, "Si": 11, "Y": 26}, "structure": {"method": "A learned potential's quench, last relaxed in r²SCAN+rVV10 by our DFT code.", "cubic_cell_side_angstrom": 10.947, "positions_angstrom": {"O": [[3.17, 5.2, 3.04], [9.06, 3.21, 2.87], [5.34, 4.58, 1.67], [9.51, 9.15, 2.39], [10.26, 0.53, 0.91], [3.07, 10.73, 4.26], [4.32, 9.58, 1.6], [9.04, 6.56, 1.59], [0.09, 5.03, 3.16], [6.65, 4.11, 4.42], [9.63, 9.28, 4.94], [0.83, 2.6, 3.21], [8.82, 6.24, 4.41], [5.82, 1.47, 4.73], [0.24, 3.07, 0.59], [6.39, 2.27, 2.06], [0.19, 6.03, 0.08], [6.97, 10.71, 1.11], [1.78, 4.56, 6.45], [5.65, 3.07, 10.36], [6.63, 9.13, 3.77], [3.77, 0.91, 10.38], [3.54, 9.23, 9.39], [5.0, 9.57, 5.63], [2.46, 8.8, 5.98], [1.82, 0.94, 1.08], [5.99, 7.17, 5.48], [0.36, 7.02, 5.46], [8.76, 0.57, 3.55], [7.67, 3.94, 0.69], [0.78, 9.19, 8.64], [9.66, 3.61, 7.81], [1.75, 4.07, 9.05], [3.98, 1.6, 2.19], [1.26, 9.03, 0.41], [2.95, 6.2, 8.22], [4.03, 3.28, 7.55], [0.43, 10.57, 3.62], [0.25, 5.97, 8.11], [10.12, 3.28, 5.14], [3.44, 0.24, 6.85], [6.25, 0.04, 8.53], [6.88, 3.09, 7.05], [0.54, 0.41, 6.69], [8.13, 6.21, 7.04], [9.15, 8.01, 10.46], [3.14, 6.09, 0.15], [6.44, 6.89, 2.41], [3.02, 3.29, 0.45], [1.64, 7.58, 2.91], [0.6, 1.08, 9.69], [8.8, 5.58, 9.93], [4.11, 7.87, 3.8], [5.99, 5.43, 8.73], [3.13, 2.64, 5.15], [4.13, 4.99, 5.52], [8.96, 10.61, 8.93], [6.3, 8.15, 10.64], [7.62, 8.91, 7.53], [8.99, 2.32, 9.96], [8.05, 0.61, 6.72]], "Si": [[3.26, 1.72, 0.75], [5.42, 8.36, 4.56], [0.47, 1.5, 0.35], [1.68, 5.27, 7.96], [6.16, 3.43, 0.9], [7.68, 10.49, 7.93], [9.77, 10.25, 3.58], [3.26, 3.81, 6.23], [9.59, 6.53, 0.07], [10.52, 3.52, 3.55], [3.46, 10.05, 5.68]], "Y": [[7.9, 2.24, 4.88], [9.99, 5.26, 6.27], [10.58, 4.14, 9.71], [5.58, 0.16, 2.85], [7.68, 5.16, 2.75], [7.35, 7.18, 9.02], [7.51, 8.53, 1.54], [8.02, 7.91, 5.57], [1.42, 1.25, 4.78], [4.41, 6.75, 1.85], [7.52, 3.72, 9.14], [0.38, 9.06, 6.49], [5.24, 10.07, 10.51], [2.49, 6.62, 4.72], [1.68, 4.76, 1.49], [2.35, 10.89, 8.76], [10.48, 7.23, 3.3], [2.14, 7.7, 9.84], [9.93, 1.44, 7.96], [6.17, 5.13, 6.43], [3.99, 4.51, 9.66], [10.43, 9.77, 10.41], [2.19, 9.64, 2.28], [4.65, 3.42, 3.56], [8.44, 1.7, 1.2], [5.43, 1.43, 6.9]]}}, "density": {"method": "The volume that VASP's r²SCAN+rVV10 gave after the learned potential's quench.", "known_error": "It was 4% from the measured density (root mean square) in 45 oxide glasses and dense films.", "g_per_cm3": 4.55}, "thermal_conductivity": {"method": "Calculated by the harmonic theory of Allen and Feldman, in r²SCAN+rVV10 without spin, by our plane-wave PAW DFT code. That relaxed the cell's atoms again at its volume, to 0.003 eV/Å, and found its force constants by perturbation theory, at 500 eV and Γ. They were interpolated to 4×4×4 wavevectors, with the long-ranged forces of the Born charges. A mode's diffusivity sums its couplings to the others by the heat flux, and we gave that sum's delta function a Gaussian's standard deviation of 1.1 meV, which is four spacings of the lower half of the modes. The modes have Bose–Einstein statistics, and the structure is frozen at every temperature. Anharmonicity, the long free paths of sound waves, any electrons' heat and a film's interfaces are left out.", "known_error": "It usually reads low, and it failed its check on films. For about 55 bulk oxide glasses at room temperature, it gave a median 0.8 of the measured value, and 0.65 to 1.1 for eight in ten. About a quarter of those were measured as diffusivities, which we multiplied by our own heat capacities. For 19 oxide and nitride films the median was 0.8 too, but that range was 0.5 to 1.6, and it predicted the changes between one laboratory's films no better than assuming none. In–Zn and In–Ga–Zn oxides read 0.45 to 0.75, and no oxide of Hf or Zr could be checked. Other temperatures are nearly unchecked, and the cold values can be much lower still, as Si₃N₄'s was at 100 K.", "at_300_k_w_per_m_k": 0.82, "along_x_y_and_z_at_300_k_w_per_m_k": [0.872, 0.793, 0.795], "by_temperature_w_per_m_k": {"100 K": 0.439, "150 K": 0.594, "200 K": 0.699, "250 K": 0.77, "300 K": 0.82, "400 K": 0.882, "500 K": 0.917, "600 K": 0.938}}, "dielectric_response": {"method": "Perturbation theory in r²SCAN+rVV10 by our DFT code, on a shifted 2×2×2 mesh, with the ions' part from the harmonic modes at Γ. One soft mode can dominate that part in a cell.", "known_error": "These weren't themselves checked against measurements. In 356 oxide cells both constants were a median 2% above those of a method in VASP, whose static constant erred by about 25% against measured oxides. That one was 1.6 to 1.8 times too high for five of nine films with much La or Zr, and only 0.4 to 0.6 of the four highest measured constants, those of Nb₂O₅, SrTa₂O₆, LaLuO₃ and a bismuth borate.", "electronic_dielectric_constant": 3.46, "static_dielectric_constant": 13.8, "mean_born_charges_e": {"O": -2.14, "Si": 3.13, "Y": 3.7}}, "run_times": ["r²SCAN+rVV10 relaxation, perturbation theory with a field and Allen–Feldman sums in our DFT code (98 atoms): 512 s on 16 vCPUs (AMD EPYC)."]}